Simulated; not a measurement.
{"formula": "Ca2Al2Sn2O9", "space_group": "Pbcn", "property": "dielectric response", "method": {"name": "r²SCAN perturbation theory, at 0 K", "program": "dft", "known_error": "In our tests against measurements, in r²SCAN, electronic permittivities of main-group and closed-shell compounds were typically 4% too high (65 crystals), and static ones under 20 were 4% off (85, mostly measured at room temperature)."}, "notes": ["The indices and the reflectance, at normal incidence, hold well below the gap and above the vibrations, and the polarisability is by Clausius and Mossotti's relation. A single permittivity is a mean over directions, and the single index and the reflectance follow from the mean electronic permittivity. The principal indices are listed lowest first, and the birefringence is their spread.", "Tensors have x along a and y in the plane of a and b, and a Born tensor is that of the atom at its site's listed position, with a row for each direction of the field. An element's sites are numbered in the structure's order.", "The listed frequencies are harmonic, at Γ and transverse, with each degenerate set given once. Stability away from Γ wasn't calculated.", "The values leave out spin–orbit coupling.", "The remaining notes are on the crystal's structure and ground state.", "The gap in r²SCAN is typically 20 to 30% too narrow, by our tests."], "values": {"static_permittivity": 9.49, "electronic_permittivity": 3.37, "ionic_permittivity": 6.12, "refractive_index": 1.84, "principal_refractive_indices": [1.805, 1.839, 1.862], "birefringence": 0.056, "reflectance_below_the_gap": 0.087, "electronic_polarisability_Å3_per_formula_unit": 19.4, "static_permittivity_tensor": [[9.91, 0, 0], [0, 9.56, 0], [0, 0, 8.98]], "electronic_permittivity_tensor": [[3.38, 0, 0], [0, 3.47, 0], [0, 0, 3.26]], "born_charges_e": [{"site": "Ca", "mean": 2.39, "tensor": [[2.41, -0.01, 0.01], [-0.1, 2.46, 0], [-0.05, 0, 2.31]]}, {"site": "Al", "mean": 2.7, "tensor": [[2.63, 0.13, -0.16], [-0.01, 2.56, -0.1], [-0.28, -0.13, 2.9]]}, {"site": "Sn", "mean": 3.95, "tensor": [[4.05, -0.19, 0.11], [0.03, 4.24, -0.11], [0.18, -0.2, 3.55]]}, {"site": "O1", "mean": -2.09, "tensor": [[-2.16, 0, -0.74], [0, -1.97, 0], [-0.72, 0, -2.14]]}, {"site": "O2", "mean": -1.98, "tensor": [[-2.2, -0.09, 0.5], [-0.14, -1.78, -0.06], [0.57, -0.03, -1.96]]}, {"site": "O3", "mean": -2.06, "tensor": [[-1.86, 0.18, 0.17], [0.17, -2.02, 0.08], [0.21, 0.12, -2.29]]}, {"site": "O4", "mean": -2.03, "tensor": [[-2.05, 0.17, -0.26], [0.21, -2.29, -0.17], [-0.25, -0.22, -1.76]]}, {"site": "O5", "mean": -1.93, "tensor": [[-1.92, 0.2, 0.04], [0.21, -2.19, 0.03], [-0.01, 0.04, -1.68]]}], "infrared_active_frequencies_cm-1": [71, 110, 110, 134, 149, 161, 167, 171, 189, 190, 205, 210, 220, 224, 236, 237, 249, 254, 257, 266, 276, 281, 281, 290, 294, 304, 305, 312, 313, 334, 345, 359, 364, 365, 383, 387, 405, 408, 416, 427, 432, 470, 474, 485, 489, 503, 521, 522, 550, 556, 565, 588, 600, 605, 614, 618, 722, 771, 795, 805, 828, 841, 871, 880, 894], "permittivity_that_each_adds": [0.06, 0.06, 0.07, 0.01, 0.02, 0.02, 0.07, 0.07, 0.0, 0.07, 0.18, 0.02, 0.02, 0.01, 0.67, 0.03, 0.44, 0.27, 0.31, 0.56, 0.02, 0.06, 0.02, 0.01, 0.03, 0.01, 0.04, 0.01, 0.24, 0.0, 0.05, 0.02, 0.42, 0.23, 0.12, 0.16, 0.0, 0.23, 0.05, 0.01, 0.19, 0.09, 0.0, 0.06, 0.01, 0.0, 0.1, 0.09, 0.25, 0.08, 0.0, 0.13, 0.04, 0.0, 0.0, 0.02, 0.0, 0.06, 0.03, 0.11, 0.02, 0.08, 0.03, 0.03, 0.0], "other_optical_frequencies_cm-1": [72, 82, 89, 103, 109, 117, 125, 127, 135, 136, 144, 145, 155, 155, 161, 168, 172, 178, 184, 185, 199, 201, 210, 210, 213, 218, 225, 233, 234, 244, 246, 247, 251, 254, 260, 263, 268, 272, 273, 278, 280, 284, 290, 292, 296, 301, 301, 308, 314, 315, 323, 323, 329, 335, 352, 354, 356, 366, 372, 375, 380, 381, 385, 399, 400, 404, 404, 409, 424, 434, 458, 462, 474, 477, 479, 483, 489, 499, 501, 512, 519, 543, 551, 562, 566, 568, 571, 587, 592, 593, 597, 609, 611, 620, 638, 640, 663, 723, 723, 723, 751, 755, 808, 808, 809, 809, 813, 850, 853, 880, 891, 893], "highest_polar_longitudinal_frequency_cm-1": 908}, "structure": {"cell": {"a": 8.995, "b": 5.5, "c": 14.914}, "sites": [["Ca", "8d", 0.0669, 0.1376, 0.1459], ["Al", "8d", 0.1568, 0.3093, 0.5286], ["Sn", "8d", 0.1554, 0.3661, 0.834], ["O", "4c", 0, 0.4732, 0.25], ["O", "8d", 0.0146, 0.2279, 0.9259], ["O", "8d", 0.1618, 0.3089, 0.4095], ["O", "8d", 0.1674, 0.0353, 0.7723], ["O", "8d", 0.2271, 0.4199, 0.0717]], "relaxed_in": "r²SCAN", "starting_structure": "a measured one from the Crystallography Open Database"}, "ground_state": {"method": "r²SCAN", "program": "dft", "energy_above_hull_meV_per_atom": 0, "magnetic_order": "none"}, "notes_on_the_results": {"notes": ["Of the 6.12 that the ions add to the mean permittivity, 0.67 comes from the vibration at 236 cm⁻¹ (kinetic energy 61% Ca and 31% O) and 0.56 from that at 266 cm⁻¹ (60% O and 22% Ca). The lowest vibration that adds 0.1 or more is at 205 cm⁻¹ (39% Ca, 33% Sn, 14% Al and 14% O), and adds 0.18. The polar vibrations' mean frequency, weighted by what each adds and taken over inverse squares, is 275 cm⁻¹. That leaves out those under 110 cm⁻¹, which together add only 0.06.", "The lowest optical vibration's kinetic energy is 40% Sn, 28% O, 16% Ca and 15% Al, and the highest one's 67% O and 32% Al.", "The structure's symmetry forbids piezoelectricity."]}, "run_times": {"this_property": ["r²SCAN DFPT Γ-point phonons, permittivity and Born charges with their ground state (60 atoms, 12 k-points, further k-points of its own for the field's response): 10 s on one H100 GPU."]}}